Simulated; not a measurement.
{"material": "amorphous Y₂O₃ on monolayer WSe₂", "family": "amorphous insulators on monolayer channels", "design": {"channel": "WSe2", "host": "Y", "guest": null, "share": 0.2, "nitrogen": 0}, "what": "one periodic stack of amorphous Y₂O₃ and monolayer WSe₂, with two interfaces", "formula": "W12Y46H8O73Se24", "method": "A stack is periodic, with one perfect trigonal prismatic sheet of 12 formula units between the two faces of a film of the insulator. The film was melted and quenched alone by the learned potential PET-MAD, with every mass set to 25 u, and four hydrogens on each face, which extra anions balance (two H₂O in an oxide). Restraints kept it within 21 Å, the anions apart, and each hydrogen on an anion near its face. That potential, with D3's dispersion, laid the sheet on the film and set the stack's height. Then r²SCAN+rVV10 relaxed its atoms for up to about eight steps at Γ, and r²SCAN at one other k-point lined up the sheet and the film's middle by the potentials at their atoms. The insulator's edges are medians over 6 cells of the glass alone, which PET-MAD quenched and r²SCAN relaxed. They are from PBE0 with 1/ε∞ of exact exchange, in one snapshot of PET-MAD's zero-point and 300 K vibrations. The sheet is cut from the 2H crystal, as r²SCAN+rVV10 relaxes that. Its edges are the free sheet's in HSE06, each moved as spin–orbit coupling moves r²SCAN's. The code is our DFT code, but for the crystal, the spin–orbit shifts and the glass's ε∞, which are VASP's.", "check_against_measurements": {"summary": "This method failed its check, against 20 barriers for holes by photoemission on MoS₂ and WS₂ of one or more layers. A change of insulator was 1.31 eV off (root mean square), where 0.5 was allowed and predicting no change gives 1.28. The values were 1.0 eV off, and the worst, one each of TiO₂ and ZnO, 2.5 eV. Three changes of channel on silica were 0.95 eV off, against 0.57. Six conduction edges by internal photoemission were from 0.4 eV too low to 1.4 eV too high. These figures are from before hydrogen was tethered to the anions in the melt. The channel's gap, which the barrier for electrons subtracts, is unchecked, as are the density, the permittivity and the bonds.", "properties": {}}, "caveats": ["The barriers rest on the dipoles of the film's faces, which the potential and the assumed amount of hydrogen set, and the standard errors leave that out. The potential feels no long-range field, and nothing keeps a film unpolarised. So a stack's barriers are for the film's middle, between faces whose own can differ by 2 eV. An insulator that is grown on a sheet may meet it quite differently, and its screening of the sheet's gap isn't included.", "A stack has a gap if r²SCAN gives it over 0.3 eV at its one k-point. The others are averaged in, and the mean is unsound if they are the majority.", "By our own rule, a cell is partly crystallised if its cations' strongest Bragg peak is over half a perfect crystal's. Glassy ones have 0.15 to 0.4 of it, and some lie between.", "The hybrid's gaps of these glasses can miss those of real films by about 2 eV either way. Silica's is 9.9 eV against a measured 8.9 (Afanas'ev and Stesmans, 2000).", "The quick quench leaves defects in some films, such as molecules of water, or silicon with under four anions."], "this_stack": {"electron_barrier_ev": 2.628, "hole_barrier_ev": 1.073, "r2scan_gap_at_one_k_point_ev": 1.663}, "mean_of_all_stacks": {"electron_barrier_ev": 2.55, "hole_barrier_ev": 1.151, "percent_with_a_gap": 100.0}, "partly_crystallised": false, "strongest_bragg_peak_of_the_cations": 0.323, "closest_pair_across_without_hydrogen": {"atoms": "Se–O", "angstrom": 2.94}, "hydrogens_on_no_anion": 0, "quench_ps": 14.4, "structure_from_learned_potential": {"lattice_angstrom": [[11.424, 0.0, 0.0], [-5.712, 9.894, 0.0], [0.0, 0.0, 25.16]], "sites_fractional": [["W", 0.1772, 0.6778, 0.0668], ["Se", 0.8461, 0.3455, 0.9999], ["Se", 0.8447, 0.3451, 0.1323], ["W", 0.3447, 0.0106, 0.0669], ["Se", 0.0118, 0.6785, 0.0006], ["Se", 0.0103, 0.676, 0.1336], ["W", 0.1783, 0.1792, 0.0671], ["Se", 0.8467, 0.845, 0.0012], ["Se", 0.8431, 0.8442, 0.133], ["W", 0.3447, 0.5127, 0.0663], ["Se", 0.013, 0.1783, 0.0002], ["Se", 0.0122, 0.1791, 0.1333], ["W", 0.5111, 0.8443, 0.0662], ["Se", 0.1776, 0.5119, 0.0003], ["Se", 0.178, 0.5115, 0.1327], ["W", 0.5118, 0.3487, 0.0651], ["Se", 0.1763, 0.0081, 0.0029], ["Se", 0.1786, 0.012, 0.1334], ["W", 0.6778, 0.6782, 0.0663], ["Se", 0.3435, 0.3462, 0.0001], ["Se", 0.346, 0.347, 0.1324], ["W", 0.8472, 0.0124, 0.0665], ["Se", 0.5117, 0.6789, 1.0], ["Se", 0.5114, 0.6786, 0.1325], ["W", 0.6799, 0.1802, 0.0658], ["Se", 0.3442, 0.8445, 0.0005], ["Se", 0.345, 0.844, 0.1325], ["W", 0.845, 0.5118, 0.0663], ["Se", 0.5106, 0.1779, 0.0002], ["Se", 0.5124, 0.1838, 0.13], ["W", 0.0102, 0.8424, 0.0681], ["Se", 0.6798, 0.5134, 0.9994], ["Se", 0.6775, 0.5119, 0.132], ["W", 0.0116, 0.3449, 0.0665], ["Se", 0.6796, 0.012, 0.0001], ["Se", 0.6793, 0.0119, 0.1313], ["Y", 0.7901, 0.8269, 0.343], ["Y", 0.4427, 0.4437, 0.3533], ["O", 0.9798, 0.8463, 0.839], ["O", 0.9446, 0.829, 0.5554], ["O", 0.7101, 0.0344, 0.6944], ["Y", 0.9365, 0.4444, 0.4486], ["O", 0.5452, 0.6909, 0.7648], ["O", 0.414, 0.428, 0.4429], ["Y", 0.5402, 0.6596, 0.4565], ["Y", 0.1527, 0.1681, 0.2884], ["Y", 0.946, 0.242, 0.3515], ["O", 0.8545, 0.2501, 0.2706], ["Y", 0.4951, 0.8381, 0.359], ["Y", 0.7371, 0.048, 0.5978], ["O", 0.6302, 0.8424, 0.2968], ["O", 0.8068, 0.7746, 0.7224], ["Y", 0.7678, 0.7454, 0.8088], ["O", 0.911, 0.0554, 0.3062], ["O", 0.4841, 0.3021, 0.5631], ["Y", 0.4495, 0.4989, 0.7183], ["O", 0.3704, 0.2835, 0.2786], ["O", 0.0595, 0.7228, 0.7039], ["Y", 0.5708, 0.8119, 0.6875], ["Y", 0.5848, 0.3109, 0.6426], ["O", 0.9465, 0.1667, 0.6226], ["Y", 0.026, 0.0369, 0.5839], ["O", 0.494, 0.2037, 0.8455], ["O", 0.8327, 0.0016, 0.5335], ["O", 0.2546, 0.9754, 0.7742], ["O", 0.5259, 0.6291, 0.5479], ["Y", 0.2261, 0.7462, 0.4659], ["O", 0.9576, 0.3305, 0.5154], ["Y", 0.2703, 0.1444, 0.7246], ["O", 0.5138, 0.9138, 0.8301], ["Y", 0.4669, 0.0283, 0.7746], ["O", 0.013, 0.4337, 0.6648], ["Y", 0.5635, 0.389, 0.4827], ["O", 0.4263, 0.6199, 0.6504], ["O", 0.1731, 0.6337, 0.7953], ["O", 0.1716, 0.1527, 0.517], ["O", 0.7258, 0.3885, 0.7106], ["O", 0.2259, 0.4412, 0.5722], ["Y", 0.1395, 0.0736, 0.4263], ["O", 0.7348, 0.2521, 0.6148], ["O", 0.5701, 0.3246, 0.3527], ["O", 0.759, 0.87, 0.6305], ["O", 0.0407, 0.1953, 0.4268], ["O", 0.1888, 0.2118, 0.7962], ["Y", 0.7307, 0.6925, 0.5831], ["O", 0.4516, 0.1238, 0.6898], ["Y", 0.1122, 0.3609, 0.8044], ["O", 0.3158, 0.4855, 0.8441], ["O", 0.4553, 0.1666, 0.461], ["O", 0.2817, 0.7844, 0.3801], ["Y", 0.0776, 0.7566, 0.5883], ["O", 0.1617, 0.9133, 0.4638], ["Y", 0.3878, 0.6939, 0.8125], ["Y", 0.7918, 0.5235, 0.3509], ["Y", 0.6067, 0.1891, 0.4037], ["O", 0.7122, 0.6209, 0.4941], ["O", 0.6099, 0.5218, 0.6481], ["Y", 0.379, 0.3334, 0.8467], ["Y", 0.7018, 0.0359, 0.2645], ["O", 0.4713, 0.3477, 0.7663], ["O", 0.7935, 0.1881, 0.4174], ["O", 0.7417, 0.8726, 0.8804], ["Y", 0.081, 0.7679, 0.7895], ["O", 0.2267, 0.1642, 0.8972], ["O", 0.5308, 0.0579, 0.2312], ["Y", 0.1083, 0.8093, 0.3455], ["O", 0.1562, 0.6824, 0.29], ["Y", 0.3134, 0.0611, 0.5271], ["O", 0.7017, 0.198, 0.7866], ["Y", 0.5248, 0.2282, 0.2775], ["O", 0.6122, 0.5107, 0.8554], ["O", 0.9811, 0.2352, 0.7371], ["O", 0.9255, 0.9095, 0.4205], ["O", 0.7262, 0.4177, 0.266], ["O", 0.8682, 0.5819, 0.6093], ["O", 0.157, 0.5151, 0.4401], ["O", 0.3073, 0.8664, 0.5415], ["O", 0.5767, 0.0628, 0.3315], ["O", 0.7303, 0.4009, 0.4373], ["O", 0.394, 0.834, 0.7205], ["O", 0.4068, 0.6154, 0.3623], ["Y", 0.8387, 0.6112, 0.6966], ["O", 0.8412, 0.5923, 0.7865], ["Y", 0.814, 0.2522, 0.7054], ["Y", 0.1221, 0.3104, 0.6675], ["O", 0.6542, 0.6054, 0.3702], ["O", 0.8474, 0.972, 0.7918], ["Y", 0.1526, 0.3526, 0.4922], ["O", 0.9047, 0.7314, 0.3142], ["O", 0.3295, 0.3197, 0.6659], ["O", 0.4047, 0.7274, 0.4822], ["O", 0.2235, 0.7072, 0.6242], ["O", 0.984, 0.6581, 0.4077], ["O", 0.1732, 0.0344, 0.343], ["Y", 0.8865, 0.9956, 0.7066], ["O", 0.6567, 0.8607, 0.4123], ["Y", 0.7472, 0.0548, 0.8357], ["Y", 0.0329, 0.054, 0.8498], ["Y", 0.1861, 0.6206, 0.7025], ["O", 0.9568, 0.4361, 0.3588], ["O", 0.2076, 0.9809, 0.6062], ["Y", 0.4097, 0.4428, 0.5942], ["Y", 0.9265, 0.7487, 0.472], ["O", 0.1709, 0.3424, 0.3295], ["O", 0.9581, 0.2008, 0.8586], ["Y", 0.1908, 0.5535, 0.354], ["Y", 0.9313, 0.4246, 0.5862], ["Y", 0.6723, 0.3808, 0.7954], ["O", 0.0897, 0.085, 0.677], ["Y", 0.3608, 0.9293, 0.6449], ["O", 0.2434, 0.4698, 0.7323], ["O", 0.026, 0.6216, 0.516], ["Y", 0.3802, 0.7047, 0.5699], ["O", 0.5182, 0.8974, 0.612], ["Y", 0.8322, 0.0352, 0.4531], ["H", 0.0992, 0.6413, 0.2596], ["H", 0.4972, 0.0324, 0.1957], ["H", 0.7616, 0.4727, 0.2348], ["H", 0.8359, 0.3241, 0.2677], ["H", 0.6471, 0.5249, 0.8912], ["H", 0.2444, 0.1259, 0.928], ["H", 0.7061, 0.8377, 0.915], ["H", 0.4975, 0.1625, 0.8784]]}, "structure_after_r2scan": {"lattice_angstrom": [[11.424, 0.0, 0.0], [-5.712, 9.894, 0.0], [0.0, 0.0, 25.16]], "sites_fractional": [["W", 0.1839, 0.6928, 0.0667], ["Se", 0.852, 0.3603, 0.9999], ["Se", 0.8519, 0.3608, 0.1333], ["W", 0.3515, 0.027, 0.0673], ["Se", 0.0183, 0.6947, 0.0004], ["Se", 0.0177, 0.6915, 0.1338], ["W", 0.1851, 0.1938, 0.0668], ["Se", 0.8543, 0.8617, 0.0004], ["Se", 0.8503, 0.8601, 0.1339], ["W", 0.3516, 0.5275, 0.0661], ["Se", 0.0191, 0.1933, 1.0], ["Se", 0.0191, 0.1941, 0.1336], ["W", 0.5184, 0.8602, 0.0665], ["Se", 0.184, 0.5266, 0.9999], ["Se", 0.185, 0.5265, 0.133], ["W", 0.5176, 0.362, 0.0652], ["Se", 0.1828, 0.0242, 0.0019], ["Se", 0.1852, 0.0276, 0.1342], ["W", 0.6853, 0.6956, 0.0662], ["Se", 0.3495, 0.3602, 0.9994], ["Se", 0.3525, 0.3619, 0.1325], ["W", 0.8532, 0.0274, 0.0669], ["Se", 0.5182, 0.6943, 0.9996], ["Se", 0.518, 0.6936, 0.1329], ["W", 0.6856, 0.1949, 0.0667], ["Se", 0.3512, 0.8604, 0.0004], ["Se", 0.3507, 0.8585, 0.1325], ["W", 0.8522, 0.5269, 0.0665], ["Se", 0.5175, 0.1929, 0.0], ["Se", 0.519, 0.1982, 0.1318], ["W", 0.0174, 0.859, 0.0682], ["Se", 0.6864, 0.5291, 0.9998], ["Se", 0.6842, 0.5279, 0.1319], ["W", 0.0181, 0.3597, 0.0666], ["Se", 0.6863, 0.0277, 0.0004], ["Se", 0.6857, 0.0274, 0.1328], ["Y", 0.7797, 0.8213, 0.3444], ["Y", 0.4368, 0.4411, 0.3542], ["O", 0.9931, 0.8452, 0.8433], ["O", 0.9449, 0.8256, 0.5546], ["O", 0.7134, 0.0309, 0.6989], ["Y", 0.9239, 0.4281, 0.4479], ["O", 0.5554, 0.6952, 0.7618], ["O", 0.4072, 0.4245, 0.4445], ["Y", 0.5474, 0.6552, 0.4607], ["Y", 0.1341, 0.1589, 0.2878], ["Y", 0.9217, 0.2284, 0.3487], ["O", 0.8022, 0.2302, 0.2728], ["Y", 0.4792, 0.8148, 0.3675], ["Y", 0.7404, 0.0485, 0.5998], ["O", 0.6117, 0.8252, 0.3008], ["O", 0.8282, 0.7705, 0.7239], ["Y", 0.7842, 0.7444, 0.8101], ["O", 0.8932, 0.0446, 0.3042], ["O", 0.4877, 0.3079, 0.564], ["Y", 0.4604, 0.5015, 0.7171], ["O", 0.3565, 0.2821, 0.2785], ["O", 0.0804, 0.7238, 0.7089], ["Y", 0.5662, 0.8121, 0.6858], ["Y", 0.5929, 0.314, 0.6417], ["O", 0.95, 0.1604, 0.6273], ["Y", 0.0288, 0.0353, 0.5832], ["O", 0.5053, 0.2083, 0.847], ["O", 0.8353, 0.0014, 0.5356], ["O", 0.2643, 0.9817, 0.7787], ["O", 0.5338, 0.643, 0.5507], ["Y", 0.2111, 0.7268, 0.4609], ["O", 0.9603, 0.3234, 0.5146], ["Y", 0.283, 0.149, 0.7264], ["O", 0.5234, 0.917, 0.8303], ["Y", 0.4774, 0.0315, 0.7758], ["O", 0.0228, 0.4291, 0.6671], ["Y", 0.5586, 0.3808, 0.483], ["O", 0.4135, 0.6155, 0.6517], ["O", 0.1849, 0.6275, 0.7989], ["O", 0.1676, 0.1432, 0.5142], ["O", 0.7321, 0.3886, 0.7114], ["O", 0.2399, 0.4612, 0.5613], ["Y", 0.1284, 0.0643, 0.4254], ["O", 0.7452, 0.2531, 0.6161], ["O", 0.5622, 0.316, 0.3492], ["O", 0.7562, 0.8653, 0.6333], ["O", 0.0324, 0.1883, 0.4229], ["O", 0.2062, 0.2245, 0.7959], ["Y", 0.7334, 0.69, 0.5859], ["O", 0.4572, 0.1256, 0.6901], ["Y", 0.1234, 0.372, 0.8092], ["O", 0.3271, 0.4908, 0.8498], ["O", 0.455, 0.1601, 0.4617], ["O", 0.2643, 0.7678, 0.3753], ["Y", 0.0804, 0.751, 0.5834], ["O", 0.1548, 0.9022, 0.4594], ["Y", 0.4035, 0.6969, 0.8136], ["Y", 0.785, 0.5177, 0.3512], ["Y", 0.5969, 0.1805, 0.4013], ["O", 0.7085, 0.6089, 0.4975], ["O", 0.6102, 0.5225, 0.6474], ["Y", 0.3927, 0.3419, 0.8466], ["Y", 0.6649, 0.0145, 0.2688], ["O", 0.4827, 0.352, 0.7665], ["O", 0.7842, 0.1822, 0.4194], ["O", 0.7218, 0.8532, 0.876], ["Y", 0.096, 0.7652, 0.7936], ["O", 0.2516, 0.1606, 0.8977], ["O", 0.5042, 0.0539, 0.2306], ["Y", 0.0977, 0.8046, 0.3454], ["O", 0.1251, 0.671, 0.2855], ["Y", 0.3058, 0.046, 0.5232], ["O", 0.7104, 0.1993, 0.7885], ["Y", 0.5174, 0.2409, 0.2718], ["O", 0.6245, 0.5162, 0.8547], ["O", 0.9824, 0.2353, 0.7446], ["O", 0.9181, 0.901, 0.4214], ["O", 0.7132, 0.4331, 0.2619], ["O", 0.8791, 0.5783, 0.6116], ["O", 0.1427, 0.503, 0.4333], ["O", 0.2933, 0.8486, 0.5356], ["O", 0.5588, 0.0307, 0.3379], ["O", 0.7211, 0.3937, 0.4347], ["O", 0.3967, 0.8351, 0.7221], ["O", 0.3827, 0.5952, 0.3544], ["Y", 0.8622, 0.6108, 0.6988], ["O", 0.8598, 0.5903, 0.7895], ["Y", 0.8197, 0.2511, 0.7068], ["Y", 0.1225, 0.2988, 0.6772], ["O", 0.6439, 0.599, 0.3747], ["O", 0.8679, 0.969, 0.7931], ["Y", 0.1568, 0.3536, 0.4861], ["O", 0.8929, 0.7252, 0.3156], ["O", 0.3316, 0.3207, 0.6658], ["O", 0.4017, 0.7222, 0.4739], ["O", 0.2246, 0.7066, 0.6235], ["O", 0.9767, 0.648, 0.407], ["O", 0.1601, 0.0288, 0.3415], ["Y", 0.8883, 0.9838, 0.707], ["O", 0.6572, 0.8516, 0.4153], ["Y", 0.7629, 0.0538, 0.8318], ["Y", 0.0562, 0.0587, 0.846], ["Y", 0.2016, 0.618, 0.702], ["O", 0.9336, 0.4233, 0.3553], ["O", 0.2082, 0.9764, 0.6038], ["Y", 0.4083, 0.447, 0.5938], ["Y", 0.9187, 0.738, 0.4714], ["O", 0.1365, 0.3294, 0.3218], ["O", 0.9716, 0.1931, 0.8619], ["Y", 0.1691, 0.542, 0.3464], ["Y", 0.9453, 0.4222, 0.5867], ["Y", 0.6834, 0.3825, 0.7961], ["O", 0.0955, 0.0806, 0.6821], ["Y", 0.3546, 0.927, 0.6482], ["O", 0.2535, 0.4678, 0.7372], ["O", 0.0174, 0.6079, 0.5138], ["Y", 0.3777, 0.7076, 0.5661], ["O", 0.5156, 0.9028, 0.612], ["Y", 0.8294, 0.0326, 0.4547], ["H", 0.0535, 0.6274, 0.2599], ["H", 0.4202, 0.9768, 0.2197], ["H", 0.7491, 0.5029, 0.2352], ["H", 0.8115, 0.3196, 0.2695], ["H", 0.6592, 0.5357, 0.8906], ["H", 0.2899, 0.1018, 0.8966], ["H", 0.6591, 0.8128, 0.9047], ["H", 0.5254, 0.1745, 0.8787]]}, "definitions": "The barrier for holes is the channel's valence edge less the insulator's, and that for electrons is the insulator's conduction edge less the channel's. By our own rule, the glass's valence edge passes over one filled level for every 20 anions, which in oxides usually puts it 0.2 to 0.7 eV under the highest, and with nitrogen can put it further. Its conduction edge passes over up to as many empty levels that are spread over fewer than ten atoms.", "run_times": ["r²SCAN and HSE06 on the channel in our DFT code, 2 runs (3 to 12 atoms): 24 to 45 s each on 16 vCPUs (AMD EPYC, Intel Xeon).", "melt, quench and vibrations of the glass with PET-MAD, 6 runs (100 atoms): 794 to 1,457 s each on 4 vCPUs (AMD EPYC, Intel Xeon).", "r²SCAN relaxation of the glass in our DFT code, 6 runs (100 atoms): 71 to 793 s each on 16 vCPUs (AMD EPYC, Intel Xeon).", "levels of the glass in our DFT code, once with HSE06 and twice with dielectric-dependent PBE0, 6 runs (100 atoms): 268 to 374 s each on 16 vCPUs (AMD EPYC, Intel Xeon).", "melt and quench of the film with PET-MAD, 16 runs (127 atoms): 957 to 2,877 s each on 4 vCPUs (AMD EPYC, Intel Xeon).", "relaxation of the sheet on the film with PET-MAD and D3, 16 runs (163 atoms): 288 to 677 s each on 4 vCPUs (AMD EPYC).", "r²SCAN+rVV10 relaxation of the stack in our DFT code, 16 runs (163 atoms): 70 to 214 s each on 16 vCPUs (AMD EPYC, Intel Xeon)."]}